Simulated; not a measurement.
{"formula": "Ba3SrSn2O6", "space_group": "P-3m1", "property": "shifts of the vibrations at Γ with pressure", "method": {"name": "harmonic modes at Γ, from force constants by perturbation theory in r²SCAN, in cells with 2% less and more volume, with the shape and atoms relaxed", "program": "The DFT code, with our own scripts for the modes and their slopes", "known_error": "In our tests on 14 insulators without moments, half of 62 measured slopes, all under 10 cm⁻¹ per GPa, were met within 0.4, and nine in ten within 1.1."}, "notes": ["A Grüneisen parameter is −d ln ν/d ln V, and a slope is that times the frequency over the bulk modulus, both at zero pressure and 0 K.", "A line whose frequency is imaginary or zero is given no shift.", "In our tests, two codes' Grüneisen parameters differed by up to 0.15 for lines above 170 cm⁻¹, and mostly by up to 0.4 for those from 90 to 150, and none under 90 was compared. For a line near 90 cm⁻¹ that pressure softens fast, they were −5.9 and −4.4.", "Polar modes are taken at their transverse frequencies.", "A negative frequency is an imaginary one.", "The values leave out spin–orbit coupling.", "The remaining notes are on the crystal's structure and ground state.", "The gap in r²SCAN is typically 20 to 30% too narrow, by our tests."], "caution": "Some of these results are doubtful; see the notes after them.", "values": {"highest_mode_slope_cm-1_per_GPa": null, "highest_mode_gruneisen_parameter": null, "least_gruneisen_parameter_of_modes_from_50_cm-1": null, "modes": [{"frequency_cm-1": -123, "symmetry": "A2g", "allowed_in": "neither Raman nor infrared", "gruneisen_parameter": null, "slope_cm-1_per_GPa": null, "kinetic_energy_and_motion": "O 100%; turns SnO₃ groups"}, {"frequency_cm-1": -100, "symmetry": "A1u", "allowed_in": "neither Raman nor infrared", "gruneisen_parameter": null, "slope_cm-1_per_GPa": null, "kinetic_energy_and_motion": "O 100%; turns SnO₃ groups"}, {"frequency_cm-1": -20, "symmetry": "Eu", "allowed_in": "infrared", "gruneisen_parameter": null, "slope_cm-1_per_GPa": null, "kinetic_energy_and_motion": "Ba 65%, O 25%"}, {"frequency_cm-1": -10, "symmetry": "Eg", "allowed_in": "Raman", "gruneisen_parameter": null, "slope_cm-1_per_GPa": null, "kinetic_energy_and_motion": "Ba 55%, O 42%"}, {"frequency_cm-1": 87, "symmetry": "Eu", "allowed_in": "infrared", "gruneisen_parameter": null, "slope_cm-1_per_GPa": null, "kinetic_energy_and_motion": "Ba 73%"}, {"frequency_cm-1": 88, "symmetry": "A2u", "allowed_in": "infrared", "gruneisen_parameter": null, "slope_cm-1_per_GPa": null, "kinetic_energy_and_motion": "Ba 82%"}, {"frequency_cm-1": 96, "symmetry": "A1g", "allowed_in": "Raman", "gruneisen_parameter": null, "slope_cm-1_per_GPa": null, "kinetic_energy_and_motion": "Ba 90%"}, {"frequency_cm-1": 100, "symmetry": "Eg", "allowed_in": "Raman", "gruneisen_parameter": null, "slope_cm-1_per_GPa": null, "kinetic_energy_and_motion": "Ba 36%, O 33%, Sn 30%"}, {"frequency_cm-1": 128, "symmetry": "Eu", "allowed_in": "infrared", "gruneisen_parameter": null, "slope_cm-1_per_GPa": null, "kinetic_energy_and_motion": "O 75%, Sn 18%; turns SnO₃ groups"}, {"frequency_cm-1": 133, "symmetry": "Eg", "allowed_in": "Raman", "gruneisen_parameter": null, "slope_cm-1_per_GPa": null, "kinetic_energy_and_motion": "Sn 57%, O 38%; turns SnO₃ groups"}, {"frequency_cm-1": 135, "symmetry": "A2u", "allowed_in": "infrared", "gruneisen_parameter": null, "slope_cm-1_per_GPa": null, "kinetic_energy_and_motion": "Ba 51%, Sr 21%, Sn 19%"}, {"frequency_cm-1": 166, "symmetry": "A1g", "allowed_in": "Raman", "gruneisen_parameter": null, "slope_cm-1_per_GPa": null, "kinetic_energy_and_motion": "Sn 78%; shifts SnO₃ groups"}, {"frequency_cm-1": 194, "symmetry": "Eu", "allowed_in": "infrared", "gruneisen_parameter": null, "slope_cm-1_per_GPa": null, "kinetic_energy_and_motion": "Sr 79%"}, {"frequency_cm-1": 219, "symmetry": "A2u", "allowed_in": "infrared", "gruneisen_parameter": null, "slope_cm-1_per_GPa": null, "kinetic_energy_and_motion": "Sr 60%, Ba 18%, Sn 16%"}, {"frequency_cm-1": 246, "symmetry": "Eu", "allowed_in": "infrared", "gruneisen_parameter": null, "slope_cm-1_per_GPa": null, "kinetic_energy_and_motion": "O 87%; bends SnO₃ groups"}, {"frequency_cm-1": 271, "symmetry": "Eg", "allowed_in": "Raman", "gruneisen_parameter": null, "slope_cm-1_per_GPa": null, "kinetic_energy_and_motion": "O 93%; bends SnO₃ groups"}, {"frequency_cm-1": 295, "symmetry": "A2u", "allowed_in": "infrared", "gruneisen_parameter": null, "slope_cm-1_per_GPa": null, "kinetic_energy_and_motion": "O 76%, Sn 24%; bends SnO₃ groups"}, {"frequency_cm-1": 377, "symmetry": "A1g", "allowed_in": "Raman", "gruneisen_parameter": null, "slope_cm-1_per_GPa": null, "kinetic_energy_and_motion": "O 92%; bends SnO₃ groups"}, {"frequency_cm-1": 553, "symmetry": "Eu", "allowed_in": "infrared", "gruneisen_parameter": null, "slope_cm-1_per_GPa": null, "kinetic_energy_and_motion": "O 92%; stretches Sn–O antisymmetrically"}, {"frequency_cm-1": 560, "symmetry": "Eg", "allowed_in": "Raman", "gruneisen_parameter": null, "slope_cm-1_per_GPa": null, "kinetic_energy_and_motion": "O 94%; stretches Sn–O antisymmetrically"}, {"frequency_cm-1": 627, "symmetry": "A2u", "allowed_in": "infrared", "gruneisen_parameter": null, "slope_cm-1_per_GPa": null, "kinetic_energy_and_motion": "O 94%; stretches Sn–O symmetrically"}, {"frequency_cm-1": 681, "symmetry": "A1g", "allowed_in": "Raman", "gruneisen_parameter": null, "slope_cm-1_per_GPa": null, "kinetic_energy_and_motion": "O 95%; stretches Sn–O symmetrically"}], "bulk_modulus_GPa": 62, "percent_change_of_axes_for_1_percent_of_volume": {"a": 0.35, "c": 0.3}}, "structure": {"cell": {"a": 6.256, "c": 7.099}, "sites": [["Ba", "1a", 0, 0, 0], ["Ba", "2d", "1/3", "2/3", 0.3818], ["Sr", "1b", 0, 0, 0.5], ["Sn", "2d", "1/3", "2/3", 0.8617], ["O", "6i", 0.1772, 0.8228, 0.7043]], "relaxed_in": "r²SCAN", "starting_structure": "a calculated one from the Alexandria database"}, "ground_state": {"method": "r²SCAN", "program": "dft", "energy_above_hull_meV_per_atom": 14, "magnetic_order": "none"}, "notes_on_the_results": {"notes": ["An imaginary frequency means that in r²SCAN the crystal would distort along that vibration. Moving the atoms along the vibration at 123i cm⁻¹ would lower the space group to P-3.", "No shift counts as a value, since the structure is unstable as calculated.", "Its harmonic spectrum, by frozen waves, has a mode of 126i cm⁻¹ at A, so the crystal may distort at 0 K, and all of this is for the undistorted structure."]}, "run_times": {"this_property": ["r²SCAN relaxation in a fixed cell, 5 runs (12 atoms, 180 k-points): from 8 s (2 steps) to 17 s (4 steps) on 16 vCPUs (AMD EPYC), summing to 56 s.", "r²SCAN DFPT Γ-point phonons with their ground state, 3 runs (12 atoms, 100 k-points): 26 to 45 s each on 16 vCPUs (Intel Xeon), summing to 1.7 min.", "Together these used 42 vCPU-minutes."]}}